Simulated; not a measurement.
{"formula": "CrTeS", "space_group": "P3m1", "property": "electric field gradients and quadrupole couplings", "method": {"name": "r²SCAN+rVV10", "program": "dft", "known_error": "In our tests on 74 crystals, none a known magnet or with a U, 83 quadrupole couplings lay typically 10% from the measured ones, but small ones can be far off, and in four salts with nearly degenerate d orbitals Fe's Mössbauer splittings were mostly 1.6 to 3 times too large."}, "notes": ["The gradients are for atoms at rest. Vzz is the tensor's principal value of largest size. A coupling is the size of eQVzz/h, for the isotope's tabulated quadrupole moment Q (Stone, IAEA, INDC(NDS)-0833, 2021).", "Spin–orbit coupling is left out, which can move the gradients at and beside Te. In our tests it moved some heavy elements' by next to nothing, and Bi's in Bi₂Se₃ by over half.", "The gradients are those of the magnetic state, whose order, uneven filling of the orbitals or slight distortion can give a site a gradient or an asymmetry that the structure's symmetry forbids. Where it makes a site's atoms differ, the largest is given. An NQR line leaves out the hyperfine field of that order, which would split it.", "The remaining notes are on the crystal's structure and ground state.", "Without a U, r²SCAN+rVV10 can turn an insulating sulfide or selenide with moments into a metal, as r²SCAN did GaV₄S₈ in our tests, though most such metals had no gap in HSE06 either.", "r²SCAN+rVV10 can give a metal moments that are too large, or that the real one lacks, and can choose the wrong order.", "r²SCAN's large moments on Cr made several metals' volumes over 5% too large in our tests."], "caution": "Some of these results are doubtful; see the notes after them.", "values": {"sites": {"Cr": {"Vzz_1e21_V_per_m2": -0.78, "asymmetry": 0.0, "isotope": "53Cr", "quadrupole_coupling_size_MHz": 2.83, "highest_NQR_line_MHz": 1.42}, "Te": {"Vzz_1e21_V_per_m2": -27.9, "asymmetry": 0.0}, "S": {"Vzz_1e21_V_per_m2": -2.45, "asymmetry": 0.0, "Vzz_axis": "along c", "isotope": "33S", "quadrupole_coupling_size_MHz": 4.11, "highest_NQR_line_MHz": 2.06}}}, "structure": {"cell": {"a": 3.476, "c": 6.317}, "sites": [["Cr", "1a", 0, 0, 0], ["Te", "1b", "1/3", "2/3", 0.304], ["S", "1c", "2/3", "1/3", 0.8152]], "relaxed_in": "r²SCAN+rVV10", "starting_structure": "a calculated one from the Alexandria database"}, "ground_state": {"method": "r²SCAN+rVV10", "program": "dft", "energy_above_hull_meV_per_atom": 114, "magnetic_order": "ferromagnetic"}, "notes_on_the_results": {"notes": ["By Löwdin's projections, S's p orbital along the axis of Vzz holds 1.59 electrons, and the two across it 1.50 each on average. These counts move charge from anions to cations, so they compare only between sites with like neighbours, and to about 0.03 electron. In our tests an imbalance of under 0.2 electron followed the gradient poorly.", "At Cr and Te, a coarser mesh of k-points may change the gradient by up to a quarter, or by 0.04 × 10²¹ V/m² where it is small."]}, "run_times": {"this_property": ["r²SCAN+rVV10 single point with electric field gradients, 2 runs (3 atoms, spin-polarised): 41 s (7,488 k-points) and 1.7 min (18,432 k-points) on 16 vCPUs (AMD EPYC).", "r²SCAN+rVV10 single point (3 atoms, 3,600 k-points, spin-polarised): 28 s on 16 vCPUs (AMD EPYC).", "Together these used 45 vCPU-minutes."]}}